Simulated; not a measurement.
{"series": "Ions by the loss of NMe2 from W(NtBu)ₙ(NMe2)2, in the gas", "what_changes": "the number of NtBu ligands, n", "about": "These values are gathered from the members' own records, and the series may have further members that aren't given here. A pair of members is compared in the methods that have both. The methods disagree on it if two put it in opposite orders, each by more than any stated margin, and it's otherwise too close to tell if one is within that margin. Signs are counted likewise. A percentage is null where the mean size is within the margin. Agreement between methods doesn't show that they're right.", "quantities": [{"quantity": "the threshold at 0 K of dissociative attachment, with the electron on what is lost, in eV", "methods_and_checks": ["A threshold is the least energy that an electron has to bring for the parts at rest, with no barrier or resonance calculated, and a negative one means that the step gives out energy. Single points in PySCF, in a triple-zeta basis with diffuse functions (quadruple zeta for CCSD(T)), on ωB97X-D3(BJ) structures, with a shared spin–orbit shift and, unless the value is vertical, zero-point energy. A member may never have been made. Each ion has the lowest form that any start reached. Other isomers weren't searched for, and may lie lower. Thresholds of attachment aren't checked against measurements."], "members": [{"member": "e⁻ + W(NtBu)(NMe2)2 → W(NtBu)(NMe2) + NMe2⁻", "note": "The doublet of W(NtBu)(NMe2) lies too close to its quartet to be sure of its spin.", "ωB97M-V": 3.63, "PBE0-D3(BJ)": 3.47, "r²SCAN-D4": 3.43, "B2GP-PLYP-D3(BJ)": 3.93}, {"member": "e⁻ + W(NtBu)2(NMe2)2 → W(NtBu)2(NMe2) + NMe2⁻", "ωB97M-V": 3.15, "PBE0-D3(BJ)": 3.22, "r²SCAN-D4": 3.12, "B2GP-PLYP-D3(BJ)": 3.42}], "agreement": {"margin": 0.05, "all methods": {"on_each_member's_sign": {"agree": 2, "disagree": 0}, "on_each_pair's_order": {"agree": 1, "disagree": 0}}, "PBE0-D3(BJ) against ωB97M-V": {"on_each_member's_sign": {"agree": 2, "disagree": 0}, "on_each_pair's_order": {"agree": 1, "disagree": 0}, "mean_difference": -0.045, "mean_absolute_difference_as_percent_of_the_mean_size": 3.4, "mean_absolute_difference_in_changes_between_members_as_percent_of_their_mean_size": 47.9}, "r²SCAN-D4 against ωB97M-V": {"on_each_member's_sign": {"agree": 2, "disagree": 0}, "on_each_pair's_order": {"agree": 1, "disagree": 0}, "mean_difference": -0.115, "mean_absolute_difference_as_percent_of_the_mean_size": 3.4, "mean_absolute_difference_in_changes_between_members_as_percent_of_their_mean_size": 35.4}, "B2GP-PLYP-D3(BJ) against ωB97M-V": {"on_each_member's_sign": {"agree": 2, "disagree": 0}, "on_each_pair's_order": {"agree": 1, "disagree": 0}, "mean_difference": 0.285, "mean_absolute_difference_as_percent_of_the_mean_size": 8.4, "mean_absolute_difference_in_changes_between_members_as_percent_of_their_mean_size": 6.3}}}, {"quantity": "the threshold at 0 K of dissociative ionisation, in eV", "methods_and_checks": ["A threshold is the least energy that an electron has to bring for the parts at rest, with no barrier or resonance calculated, and a negative one means that the step gives out energy. Single points in PySCF, in a triple-zeta basis with diffuse functions (quadruple zeta for CCSD(T)), on ωB97X-D3(BJ) structures, with a shared spin–orbit shift and, unless the value is vertical, zero-point energy. A member may never have been made. Each ion has the lowest form that any start reached. Other isomers weren't searched for, and may lie lower. The check that follows covers only the members that are marked as within it. On 16 measured thresholds of dissociative ionisation (of halomethanes, three hydrides and three carbonyls), ωB97M-V is off by a mean of 0.25 eV (2.1%), which passes the limit of 3% that was set beforehand, as do its trends."], "members": [{"member": "e⁻ + W(NtBu)(NMe2)2 → W(NtBu)(NMe2)⁺ + NMe2 + 2 e⁻", "note": "The triplet of W(NtBu)(NMe2)⁺ lies too close to its singlet to be sure of its spin. In ωB97M-V, W(NtBu)(NMe2)⁺ is a mixture of spins (⟨S²⟩ is 0.39, against 0.00 for a pure singlet), and no energy is corrected for that.", "ωB97M-V": 10.23, "PBE0-D3(BJ)": 10.02, "r²SCAN-D4": 9.89, "B2GP-PLYP-D3(BJ)": 10.23}, {"member": "e⁻ + W(NtBu)2(NMe2)2 → W(NtBu)2(NMe2)⁺ + NMe2 + 2 e⁻", "ωB97M-V": 10.26, "PBE0-D3(BJ)": 10.05, "r²SCAN-D4": 9.93, "B2GP-PLYP-D3(BJ)": 10.07}], "agreement": {"margin": 0.05, "all methods": {"on_each_member's_sign": {"agree": 2, "disagree": 0}, "on_each_pair's_order": {"agree": 0, "disagree": 0, "too_close_to_tell": 1}}, "PBE0-D3(BJ) against ωB97M-V": {"on_each_member's_sign": {"agree": 2, "disagree": 0}, "on_each_pair's_order": {"agree": 0, "disagree": 0, "too_close_to_tell": 1}, "mean_difference": -0.21, "mean_absolute_difference_as_percent_of_the_mean_size": 2.0, "mean_absolute_difference_in_changes_between_members_as_percent_of_their_mean_size": null}, "r²SCAN-D4 against ωB97M-V": {"on_each_member's_sign": {"agree": 2, "disagree": 0}, "on_each_pair's_order": {"agree": 0, "disagree": 0, "too_close_to_tell": 1}, "mean_difference": -0.335, "mean_absolute_difference_as_percent_of_the_mean_size": 3.3, "mean_absolute_difference_in_changes_between_members_as_percent_of_their_mean_size": null}, "B2GP-PLYP-D3(BJ) against ωB97M-V": {"on_each_member's_sign": {"agree": 2, "disagree": 0}, "on_each_pair's_order": {"agree": 0, "disagree": 0, "too_close_to_tell": 1}, "mean_difference": -0.095, "mean_absolute_difference_as_percent_of_the_mean_size": 0.9, "mean_absolute_difference_in_changes_between_members_as_percent_of_their_mean_size": null}}}, {"quantity": "the threshold at 0 K of dissociative attachment, with the electron on what remains, in eV", "methods_and_checks": ["A threshold is the least energy that an electron has to bring for the parts at rest, with no barrier or resonance calculated, and a negative one means that the step gives out energy. Single points in PySCF, in a triple-zeta basis with diffuse functions (quadruple zeta for CCSD(T)), on ωB97X-D3(BJ) structures, with a shared spin–orbit shift and, unless the value is vertical, zero-point energy. A member may never have been made. Each ion has the lowest form that any start reached. Other isomers weren't searched for, and may lie lower. Thresholds of attachment aren't checked against measurements."], "members": [{"member": "e⁻ + W(NtBu)(NMe2)2 → W(NtBu)(NMe2)⁻ + NMe2", "note": "The methods disagree on the spin of W(NtBu)(NMe2)⁻: the singlet is lower in r²SCAN-D4, by up to 0.05 eV. The relaxed W(NtBu)(NMe2)⁻ is taken as the triplet in every method.", "ωB97M-V": 2.89, "PBE0-D3(BJ)": 2.98, "r²SCAN-D4": 3.05, "B2GP-PLYP-D3(BJ)": 3.29}, {"member": "e⁻ + W(NtBu)2(NMe2)2 → W(NtBu)2(NMe2)⁻ + NMe2", "ωB97M-V": 2.35, "PBE0-D3(BJ)": 2.53, "r²SCAN-D4": 2.45, "B2GP-PLYP-D3(BJ)": 2.73}], "agreement": {"margin": 0.05, "all methods": {"on_each_member's_sign": {"agree": 2, "disagree": 0}, "on_each_pair's_order": {"agree": 1, "disagree": 0}}, "PBE0-D3(BJ) against ωB97M-V": {"on_each_member's_sign": {"agree": 2, "disagree": 0}, "on_each_pair's_order": {"agree": 1, "disagree": 0}, "mean_difference": 0.135, "mean_absolute_difference_as_percent_of_the_mean_size": 5.2, "mean_absolute_difference_in_changes_between_members_as_percent_of_their_mean_size": 16.7}, "r²SCAN-D4 against ωB97M-V": {"on_each_member's_sign": {"agree": 2, "disagree": 0}, "on_each_pair's_order": {"agree": 1, "disagree": 0}, "mean_difference": 0.13, "mean_absolute_difference_as_percent_of_the_mean_size": 5.0, "mean_absolute_difference_in_changes_between_members_as_percent_of_their_mean_size": 11.1}, "B2GP-PLYP-D3(BJ) against ωB97M-V": {"on_each_member's_sign": {"agree": 2, "disagree": 0}, "on_each_pair's_order": {"agree": 1, "disagree": 0}, "mean_difference": 0.39, "mean_absolute_difference_as_percent_of_the_mean_size": 14.9, "mean_absolute_difference_in_changes_between_members_as_percent_of_their_mean_size": 3.7}}}]}